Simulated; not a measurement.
{"material": "amorphous Hf₆₂Si₂₇Zr₁₁ oxide", "nominal_atomic_percent": {"Hf": 20.67, "O": 66.67, "Si": 9.0, "Zr": 3.67}, "how_its_cells_were_made": "The learned potential PET-MAD-S 1.6 cooled 6 melts of about 100 atoms (starting temperature 4100 to 4500 K) at 91 to 99 K/ps, with its pressure corrected to DFT's, to 45% of their starting temperature, and then to 300 K in a few ps. VASP, in r²SCAN+rVV10 without spin, then relaxed each glass's atoms and volume at 0 K. Springs kept the hot anions from pairing. So fast a quench leaves more disorder than a real glass has, and the composition may really crystallise or unmix.", "cell": "Number 6 of 6. One cell's values scatter about the glass's.", "atoms_in_the_cell": {"Hf": 21, "O": 66, "Si": 9, "Zr": 3}, "structure": {"method": "A learned potential's quench, last relaxed in r²SCAN+rVV10 by our DFT code.", "cubic_cell_side_angstrom": 10.925, "positions_angstrom": {"Hf": [[8.2, 8.55, 3.2], [1.16, 10.02, 6.08], [1.3, 0.63, 9.38], [2.99, 10.87, 1.03], [5.52, 7.17, 4.72], [0.8, 4.15, 10.13], [4.15, 2.21, 10.02], [10.91, 6.46, 1.36], [9.96, 3.57, 2.58], [1.74, 1.28, 3.67], [6.57, 10.4, 0.47], [9.21, 1.26, 10.36], [9.73, 9.13, 10.84], [2.39, 7.92, 10.65], [2.72, 7.36, 6.8], [6.92, 2.48, 1.21], [8.42, 7.24, 6.26], [3.21, 4.46, 5.34], [0.4, 6.51, 4.68], [6.6, 7.93, 9.07], [3.8, 5.45, 9.24]], "O": [[10.76, 10.86, 10.52], [3.04, 8.85, 1.59], [8.53, 3.58, 4.38], [5.51, 6.22, 8.57], [9.97, 5.81, 6.24], [3.33, 5.39, 7.2], [4.7, 3.01, 1.02], [0.33, 2.61, 3.55], [8.99, 2.36, 1.24], [1.37, 0.21, 2.14], [2.41, 0.86, 5.65], [3.73, 1.12, 2.67], [8.63, 1.26, 5.56], [0.55, 8.23, 0.42], [6.78, 6.44, 0.17], [4.0, 2.83, 6.2], [2.34, 9.93, 10.18], [2.57, 6.45, 4.98], [9.39, 7.94, 1.72], [5.79, 3.08, 3.2], [6.57, 9.02, 2.05], [9.42, 5.88, 0.09], [7.78, 8.89, 10.28], [6.53, 0.82, 1.99], [7.66, 4.15, 10.16], [2.72, 3.81, 9.81], [0.88, 7.95, 6.25], [7.41, 3.37, 6.81], [5.32, 8.7, 10.76], [2.78, 7.25, 8.81], [7.77, 4.53, 1.83], [10.01, 3.17, 6.63], [4.18, 7.58, 3.23], [2.41, 1.58, 10.87], [5.14, 3.75, 9.09], [1.08, 4.58, 5.63], [4.73, 0.45, 10.9], [7.11, 8.35, 4.98], [7.08, 1.48, 10.43], [3.92, 6.47, 0.17], [3.22, 1.36, 8.28], [4.77, 0.19, 6.47], [4.59, 8.21, 6.18], [7.93, 6.35, 8.15], [10.36, 5.51, 3.18], [4.96, 5.18, 4.63], [1.37, 6.04, 10.76], [9.58, 7.66, 4.57], [7.09, 5.9, 5.57], [7.84, 8.81, 7.55], [2.86, 9.47, 7.21], [10.09, 8.88, 8.82], [9.71, 9.9, 6.31], [0.22, 4.22, 1.14], [1.36, 7.27, 2.89], [8.77, 0.28, 8.59], [0.68, 0.16, 7.62], [0.14, 0.23, 4.68], [2.35, 9.35, 4.28], [6.62, 6.58, 3.01], [0.42, 4.8, 8.28], [8.64, 10.67, 0.7], [5.39, 9.34, 8.33], [8.78, 10.32, 3.74], [3.1, 3.34, 3.5], [10.89, 2.33, 9.7]], "Si": [[9.48, 0.02, 5.02], [4.31, 2.66, 2.61], [9.13, 9.81, 7.91], [3.61, 1.35, 6.66], [4.49, 9.64, 7.08], [10.84, 4.54, 6.79], [2.66, 8.27, 3.13], [8.62, 2.84, 5.88], [7.95, 5.33, 0.34]], "Zr": [[6.87, 4.62, 8.32], [5.37, 7.43, 1.33], [6.85, 4.7, 3.85]]}}, "density": {"method": "The volume that VASP's r²SCAN+rVV10 gave after the learned potential's quench.", "known_error": "It was 4% from the measured density (root mean square) in 45 oxide glasses and dense films.", "g_per_cm3": 6.79}, "thermal_conductivity": {"method": "Calculated by the harmonic theory of Allen and Feldman, in r²SCAN+rVV10 without spin, by our plane-wave PAW DFT code. That relaxed the cell's atoms again at its volume, to 0.003 eV/Å, and found its force constants by perturbation theory, at 500 eV and Γ. They were interpolated to 4×4×4 wavevectors, with the long-ranged forces of the Born charges. A mode's diffusivity sums its couplings to the others by the heat flux, and we gave that sum's delta function a Gaussian's standard deviation of 1.2 meV, which is four spacings of the lower half of the modes. The modes have Bose–Einstein statistics, and the structure is frozen at every temperature. Anharmonicity, the long free paths of sound waves, any electrons' heat and a film's interfaces are left out.", "known_error": "It usually reads low, and it failed its check on films. For about 55 bulk oxide glasses at room temperature, it gave a median 0.8 of the measured value, and 0.65 to 1.1 for eight in ten. About a quarter of those were measured as diffusivities, which we multiplied by our own heat capacities. For 19 oxide and nitride films the median was 0.8 too, but that range was 0.5 to 1.6, and it predicted the changes between one laboratory's films no better than assuming none. In–Zn and In–Ga–Zn oxides read 0.45 to 0.75, and no oxide of Hf or Zr could be checked. Other temperatures are nearly unchecked, and the cold values can be much lower still, as Si₃N₄'s was at 100 K.", "at_300_k_w_per_m_k": 0.695, "along_x_y_and_z_at_300_k_w_per_m_k": [0.692, 0.725, 0.667], "by_temperature_w_per_m_k": {"100 K": 0.339, "150 K": 0.468, "200 K": 0.567, "250 K": 0.64, "300 K": 0.695, "400 K": 0.766, "500 K": 0.807, "600 K": 0.833}}, "dielectric_response": {"method": "Perturbation theory in r²SCAN+rVV10 by our DFT code, on a shifted 2×2×2 mesh, with the ions' part from the harmonic modes at Γ. One soft mode can dominate that part in a cell.", "known_error": "These weren't themselves checked against measurements. In 356 oxide cells both constants were a median 2% above those of a method in VASP, whose static constant erred by about 25% against measured oxides. That one was 1.6 to 1.8 times too high for five of nine films with much La or Zr, and only 0.4 to 0.6 of the four highest measured constants, those of Nb₂O₅, SrTa₂O₆, LaLuO₃ and a bismuth borate.", "electronic_dielectric_constant": 3.62, "static_dielectric_constant": 12.2, "mean_born_charges_e": {"Hf": 4.82, "O": -2.24, "Si": 3.57, "Zr": 4.77}}, "run_times": ["r²SCAN+rVV10 relaxation, perturbation theory with a field and Allen–Feldman sums in our DFT code (99 atoms): 679 s on 16 vCPUs (AMD EPYC)."]}